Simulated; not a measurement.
{"formula": "Cu2CdO4", "space_group": "I4_1/amd", "property": "effective masses", "method": {"name": "r²SCAN without spin–orbit coupling or phonons, as the bare bands' conductivity masses, averaged over each edge's carriers at 300 K", "program": "The DFT code and BoltzTraP2 26.3.1"}, "notes": ["A carrier's mass is the harmonic mean over directions.", "The distance to the next band is the least at one k-point, among the states within 0.1 eV of the edge.", "Coordinates of k are in the reciprocal axes of the conventional cell.", "The remaining notes are on the crystal's structure and ground state.", "The gap of an oxide of Zn, Cd, In or tetravalent Sn in r²SCAN is often half the real one."], "caution": "Some of these results are doubtful; see the notes after them.", "values": {"electron_mass_mₑ": 1.5, "electron_masses_by_direction_mₑ": {"in the ab plane": 1.0, "along c": 45}, "electron_density_of_states_mass_mₑ": 5.5, "effective_density_of_conduction_states_at_300_K_per_cm3": 3.2e+20, "conduction_bottom_at": "near k = (0.5, 0.47, 0.46)", "distance_to_the_next_conduction_band_eV": 0.0, "hole_mass_mₑ": 3.5, "hole_masses_by_direction_mₑ": {"in the ab plane": 3.9, "along c": 2.8}, "hole_density_of_states_mass_mₑ": 6.5, "effective_density_of_valence_states_at_300_K_per_cm3": 4.1e+20, "valence_top_at": "Γ", "distance_to_the_next_valence_band_eV": 0.0}, "structure": {"origin_choice": 2, "cell": {"a": 5.452, "c": 11.532}, "sites": [["Cu", "8c", 0, 0, 0], ["Cd", "4b", 0, 0.25, 0.375], ["O", "16h", 0, 0.0279, 0.7609]], "relaxed_in": "r²SCAN", "starting_structure": "a calculated one from the Alexandria database"}, "ground_state": {"method": "r²SCAN", "program": "dft", "energy_above_hull_meV_per_atom": 76, "magnetic_order": "none"}, "notes_on_the_results": {"notes": ["Two bands meet at the valence top.", "The gap of these bands, 0.80 eV, is well under HSE06's with spin–orbit coupling, 2.41, but HSE06 can overstate the gaps of such compounds, so either may be the nearer.", "The remaining notes are on the crystal's structure and ground state.", "The crystal lies 76 meV per atom above another structure of this formula, one from the Materials Project in space group I4_1/a."], "on_the_method": {"known_error": "We have no test on bands as narrow as its holes', whose masses depend strongly on the functional, and whose real carriers often hop as small polarons."}}, "run_times": {"this_property": ["r²SCAN single point with band energies, 2 runs (14 atoms, 147 k-points): 10 s (bands at 2 k-points) and 13 s (bands at 38 k-points) on 4 vCPUs (AMD EPYC).", "r²SCAN single point with band energies, 5 runs (14 atoms, 147 k-points): from 9 s (bands at 109 k-points) to 18 s (bands at 320 k-points) on 16 vCPUs (AMD EPYC), summing to 68 s.", "BoltzTraP2, band interpolation and Boltzmann transport (14 atoms, 8 bands, 567 irreducible k-points): 18 s on 4 vCPUs (AMD EPYC).", "Together these used 21 vCPU-minutes."]}}